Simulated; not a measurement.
{"formula": "YGe", "space_group": "Cmcm", "property": "core-level shift in X-ray photoemission", "of": {"line": "Y 3d", "reference": "yttrium, in space group 194"}, "method": {"name": "r²SCAN without spin–orbit coupling, with a core electron lifted to the Fermi level on one atom in a supercell of 48 atoms, and the valence electrons relaxed (ΔSCF). Our own script subtracts the reference crystal's result", "program": "VASP 6.6.1", "known_error": "In our tests on 43 lines of metals it missed the measured shifts by 0.3 eV on average, and Pd's and Pt's in intermetallics were about 0.6 too high."}, "notes": ["A positive shift is a higher binding energy than the reference's. The initial-state part is from the level's depth in the ground state, and the screening part is positive where the hole is screened less well than in the reference. Satellites, vibrations and surfaces are left out.", "The level's depth is from the crystal's own cell, and the screening part from two runs of the supercell with the same settings, with the hole and without. There the hole's atom is a species of its own, and the others may have softer PAW files.", "The reference was calculated at its measured structure."], "structure": {"cell": {"a": 4.286, "b": 10.729, "c": 3.955}, "sites": [["Y", "4c", 0, 0.1384, 0.25], ["Ge", "4c", 0, 0.4152, 0.25]], "relaxed_in": "r²SCAN", "starting_structure": "a calculated one from the Materials Project"}, "values": {"binding_energy_from_the_fermi_level_eV": 155.82, "binding_energy_shift_eV": 0.02, "initial_state_part_eV": -0.14, "screening_part_eV": 0.16, "counted_from": "the Fermi level", "reference_counted_from": "the Fermi level"}, "ground_state": {"method": "r²SCAN", "program": "our DFT code", "energy_above_hull_meV_per_atom": 0, "magnetic_order": "none"}, "run_times": {"this_property": ["VASP, r²SCAN ground state with its core levels, 2 runs: 54 s (2 atoms, 3,888 k-points) and 93 s (4 atoms, 2,304 k-points) on 16 vCPUs.", "VASP, r²SCAN ΔSCF core-level binding energy from a ground state and a core-hole run, 2 runs (3×3×3 k-mesh): 9.4 min (36 atoms) and 25 min (48 atoms) on 16 vCPUs.", "Together these used 9.8 vCPU-hours.", "Its runs, timed or not, include those on its reference."]}}